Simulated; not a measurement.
{"formula": "Ca2Ga3", "space_group": "Fdd2", "property": "plasma frequency and Fermi velocity", "method": {"name": "r²SCAN", "program": "The DFT code and BoltzTraP2 26.3.1", "known_error": "In our tests on 28 metals, its plasma frequencies missed the measured ones by 13% in the median and were mostly too high, most of all in the magnets Fe and FeSn, at 1.7 and 2.6 times the measured."}, "notes": ["BoltzTraP2 interpolated the bands from 180 irreducible k-points. The sums over the Fermi surface are at 300 K, without spin–orbit coupling. The plasma frequency is Drude's, unscreened. All electrons are taken to have one mean free path λ, which isn't calculated. Correlations that make electrons heavier are left out."], "structure": {"cell": {"a": 10.069, "b": 15.081, "c": 6.004}, "sites": [["Ca", "16b", 0.0804, 0.1979, 0], ["Ga", "8a", 0, 0, 0.2116], ["Ga", "16b", 0.0751, 0.1238, 0.5115]], "relaxed_in": "r²SCAN", "starting_structure": "a calculated one from the Alexandria database"}, "values": {"plasma_frequency_eV": 3.2, "rms_fermi_velocity_1e5_m_per_s": 4.95, "resistivity_times_mean_free_path_1e-16_ohm_m2": 25.8, "lowest_plasma_frequency_eV": 2.8, "highest_plasma_frequency_eV": 3.81, "resistivity_times_mean_free_path_along_best_axis_1e-16_ohm_m2": 20.5, "resistivity_times_mean_free_path_along_worst_axis_1e-16_ohm_m2": 31.4}, "ground_state": {"method": "r²SCAN", "program": "dft", "energy_above_hull_meV_per_atom": 55, "magnetic_order": "none"}, "notes_on_the_results": {"notes": ["The plasma frequency is 3.81 eV along a, 2.90 along c and 2.80 along b, with a root mean square of 3.20. On their own k-mesh, these sums have 0.36 states per eV and atom at the Fermi level.", "The resistivity times λ is 20.5 × 10⁻¹⁶ Ω m² along a, 28.0 along b and 31.4 along c, with a harmonic mean of 25.8."]}, "run_times": {"this_property": ["r²SCAN single point with band energies, 3 runs (10 atoms, 192 k-points): from 11 s (bands at 66 k-points) to 28 s (bands at 320 k-points) on 16 vCPUs (AMD EPYC), summing to 66 s.", "BoltzTraP2, band interpolation and Boltzmann transport, 2 runs (10 atoms, 5 bands): 5 s (66 irreducible k-points) and 5 s (180 irreducible k-points) on 4 vCPUs (AMD EPYC).", "Together these used 18 vCPU-minutes."]}}